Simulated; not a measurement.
{"formula": "SnGe7Te8", "space_group": "R3m", "property": "Seebeck coefficient against doping and temperature", "of": {"carriers": "holes"}, "method": {"name": "Boltzmann equation at a constant relaxation time, on r²SCAN's bands with spin–orbit coupling and without rVV10", "program": "The DFT code and BoltzTraP2 26.3.1", "known_error": "In our tests on 18 doped crystals with gaps under 1 eV in r²SCAN, it missed 76 measured coefficients by 24 μV/K in the median, and nine in ten by under 100."}, "notes": ["BoltzTraP2 interpolated the bands from 350 k-points that symmetry leaves distinct, and misses further points near the edges by about 5 meV.", "The undoped values hang on the gap, and the coefficient above all on the assumption that electrons and holes have the same relaxation time. At 300 K they hold only for a perfect crystal, since a real one's defects can outnumber so few carriers.", "Each mass is that of one parabolic band with as many holes and the same conductivity or Seebeck coefficient. Those are of the holes alone, and count the undoped crystal's own among them.", "The values without an axis are for grains of all orientations side by side.", "While one sign of carrier conducts, the coefficient depends on how the relaxation time changes with energy, and not on its length. The second set of values has scattering in proportion to the density of states, which in doped crystals missed measurements by more, nearly always falling short, and sometimes had the wrong sign.", "Doping only moves the Fermi level in the static crystal's bands, which is crude at 10²¹ per cm³. Phonon drag and polarons are left out, and whether the crystal can be so doped or so heated isn't calculated.", "The remaining notes are on the crystal's structure and ground state.", "The ground state's two gaps alone don't show whether spin–orbit coupling has inverted the bands."], "caution": "Some of these results are doubtful; see the notes after them.", "values": {"net_doping_per_cm3": [1e+18, 1e+19, 1e+20, 1e+21], "seebeck_coefficient_microvolt_per_K": {"300 K": [416, 255, 116, 24], "600 K": [307, 362, 190, 48], "900 K": [91, 244, 232, 72]}, "seebeck_coefficient_with_scattering_by_density_of_states_microvolt_per_K": {"300 K": [211, 58, 49, 1], "600 K": [231, 194, 89, 8], "900 K": [98, 172, 130, 20]}, "seebeck_coefficient_by_axis_microvolt_per_K": {"a": {"300 K": [444, 273, 123, 22], "600 K": [384, 374, 195, 45], "900 K": [152, 282, 235, 68]}, "c": {"300 K": [372, 220, 97, 30], "600 K": [154, 332, 176, 59], "900 K": [-33, 152, 225, 83]}}, "conductivity_over_relaxation_time_1e18_per_ohm_m_s": {"300 K": [0.16, 1.5, 13, 92], "600 K": [0.24, 1.3, 12, 85], "900 K": [1.4, 1.9, 11, 78]}, "conductivity_over_relaxation_time_by_axis_1e18_per_ohm_m_s": {"a": {"300 K": [0.15, 1.5, 14, 100], "600 K": [0.24, 1.4, 14, 97], "900 K": [1.4, 2.0, 12, 88]}, "c": {"300 K": [0.18, 1.5, 10, 66], "600 K": [0.24, 1.1, 9.1, 63], "900 K": [1.4, 1.6, 8.1, 58]}}, "undoped_seebeck_coefficient_microvolt_per_K": {"300 K": 104, "600 K": 90, "900 K": 66}, "undoped_seebeck_coefficient_with_scattering_by_density_of_states_microvolt_per_K": {"300 K": 399, "600 K": 119, "900 K": 84}, "undoped_seebeck_coefficient_by_axis_microvolt_per_K": {"a": {"300 K": 350, "600 K": 209, "900 K": 129}, "c": {"300 K": -136, "600 K": -91, "900 K": -57}}, "undoped_conductivity_over_relaxation_time_1e18_per_ohm_m_s": {"300 K": 0.0014, "600 K": 0.19, "900 K": 1.4}, "undoped_conductivity_over_relaxation_time_by_axis_1e18_per_ohm_m_s": {"a": {"300 K": 0.001, "600 K": 0.17, "900 K": 1.4}, "c": {"300 K": 0.0021, "600 K": 0.23, "900 K": 1.4}}, "undoped_carriers_of_each_sign_per_cm3": {"300 K": 4700000000000000.0, "600 K": 8.4e+17, "900 K": 7.3e+18}, "fermi_level_below_the_valence_band_top_eV": {"300 K": [-0.03, 0.04, 0.13, 0.38], "600 K": [-0.14, -0.04, 0.1, 0.37], "900 K": [-0.16, -0.12, 0.05, 0.35]}, "conductivity_mass_in_electron_masses": {"300 K": [0.18, 0.19, 0.22, 0.31], "600 K": [0.22, 0.22, 0.23, 0.33], "900 K": [0.25, 0.25, 0.26, 0.36]}, "seebeck_mass_in_electron_masses": {"300 K": [0.55, 0.71, 0.93, 0.79], "600 K": [0.86, 0.88, 0.95, 0.81], "900 K": [0.92, 0.92, 0.93, 0.82]}, "highest_power_factor_over_relaxation_time_1e10_W_per_m_K2_s": {"300 K": 18, "600 K": 47, "900 K": 70}, "doping_at_that_power_factor_per_cm3": {"300 K": 2e+20, "600 K": 2e+20, "900 K": 3e+20}, "seebeck_coefficient_at_that_power_factor_microvolt_per_K": {"300 K": 96, "600 K": 143, "900 K": 162}, "with_a_coefficient_of_at_least_100_microvolt_per_K": {"highest_power_factor_over_relaxation_time_1e10_W_per_m_K2_s": {"300 K": 18}, "doping_at_that_power_factor_per_cm3": {"300 K": 1e+20}, "seebeck_coefficient_at_that_power_factor_microvolt_per_K": {"300 K": 101}}, "gap_of_these_bands_eV": 0.36}, "structure": {"cell": {"a": 8.415, "c": 21.837}, "sites": [["Sn", "3a", 0, 0, 0], ["Ge", "3a", 0, 0, 0.4979], ["Ge", "9b", 0.1672, 0.8328, 0.3267], ["Ge", "9b", 0.1662, 0.8338, 0.8279], ["Te", "3a", 0, 0, 0.2611], ["Te", "3a", 0, 0, 0.7614], ["Te", "9b", 0.1619, 0.8381, 0.5923], ["Te", "9b", 0.1685, 0.8315, 0.0964]], "relaxed_in": "r²SCAN+rVV10", "starting_structure": "an ordered model of a disordered alloy, made by putting other elements into a structure from the Materials Project or the Crystallography Open Database and relaxing it with the learned potential PET-OMat"}, "ground_state": {"method": "r²SCAN+rVV10", "program": "dft", "energy_above_hull_meV_per_atom": 30, "magnetic_order": "none"}, "notes_on_the_results": {"notes": ["The undoped crystal's own electrons and holes change the coefficient by 10 μV/K or more up to 10¹⁸ per cm³ at 600 K and up to 10¹⁹ at 900 K, and the second set's often at heavier doping and lower temperature too. Those values hang on the gap, and on giving electrons and holes the same relaxation time. r²SCAN usually makes a gap too narrow. HSE06 gives these bands a gap of 0.53 eV.", "The bands have a gap of 0.36 eV, against a gap of 0.38 eV without spin–orbit coupling.", "Within 0.3 eV of their top, the valence bands have maxima at Γ (one valley), at a point near k = (0.03, 0.28, 1.35) (6 valleys, with one spin, 0.06 eV lower) and at a point near k = (0.35, 0, 1.5) (6 valleys, with one spin, 0.18 eV lower). Here k is in the reciprocal axes of the conventional cell. Valleys with a barrier of under 15 meV between them count as one. Where the coupling parts the spins, a valley that is named for a point may lie beside it.", "The highest power factor is sought among the dopings of 10¹⁷ to 10²¹ per cm³ that give the coefficient the carriers' own sign, and leave the Fermi level within 0.5 eV of the gap. At 300 K its coefficient is under 100 μV/K in size, so the carriers' own conduction of heat would leave a poor thermoelectric.", "The remaining notes are on the crystal's structure and ground state.", "In r²SCAN+rVV10, a gap as narrow as this crystal's is often half the real one, or less."]}, "run_times": {"this_property": ["r²SCAN single point, 2 runs (16 atoms): 9 s (3×3×3 k-mesh) and 27 s (108 k-points) on 4 vCPUs (Intel Xeon 6975P-C).", "r²SCAN single point with band energies, 3 runs (16 atoms, 4×4×4 k-mesh): from 13 s (bands at 3 k-points) to 1.9 min (bands at 50 k-points) on 4 vCPUs, summing to 2.9 min.", "r²SCAN+SOC single point with band energies, 5 runs (16 atoms, 50 k-points): from 38 s (bands at 16 k-points) to 2.8 min (bands at 107 k-points) on 16 vCPUs (AMD EPYC), summing to 9.4 min.", "BoltzTraP2, band interpolation and Boltzmann transport (16 atoms, 34 bands, 350 irreducible k-points): 18 s on 4 vCPUs (AMD EPYC).", "BoltzTraP2, band interpolation and search for valleys (16 atoms, 34 bands, 350 irreducible k-points): 13 s on 4 vCPUs (AMD EPYC).", "Together these used 2.8 vCPU-hours."]}}